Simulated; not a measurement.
{"formula": "Sr6SbAs2P", "space_group": "P2_1/c", "property": "Mössbauer parameters", "of": {"nucleus": "121Sb"}, "method": {"name": "r²SCAN+rVV10", "program": "dft", "known_error": "In our tests its isomer shifts missed 16 measured ones by 0.5 mm/s on average, and its quadrupole couplings missed 83 measured ones of various elements, three of them Sb's, by 10% in the median."}, "notes": ["The parameters are for atoms at rest. Velocities are for the γ ray of 37.13 keV. The coupling is eQVzz, for the ground level's tabulated quadrupole moment Q of −543 mb (Stone, IAEA, INDC(NDS)-0833, 2021).", "The isomer shift is against InSb, from the density at the nucleus by a straight line that is fitted to the measured shifts of 16 sites. In our tests that line put InSb itself at +0.47 mm/s, and not at zero. How well it ranks similar crystals hasn't been tested.", "Spin–orbit coupling is left out, which can move the gradients at and beside Sb. In our tests it moved some heavy elements' by next to nothing, and Bi's in Bi₂Se₃ by over half.", "The remaining notes are on the crystal's structure and ground state.", "The gap in r²SCAN+rVV10 is typically 20 to 30% too narrow, by our tests."], "values": {"sites": {"Sb": {"isomer_shift_mm_per_s": 1.28, "quadrupole_coupling_mm_per_s": -5.87, "Vzz_1e21_V_per_m2": 13.4, "asymmetry": 0.67, "Vzz_axis": "at 75° to its shortest bond (to Sr)"}}}, "structure": {"cell": {"a": 7.833, "b": 8.307, "c": 13.471, "beta": 123.64}, "sites": [["Sr", "4e", 0.1329, 0.1625, 0.4569], ["Sr", "4e", 0.2088, 0.7059, 0.3915], ["Sr", "4e", 0.4165, 0.1011, 0.2628], ["Sb", "2a", 0, 0, 0], ["As", "4e", 0.2098, 0.0623, 0.7244], ["P", "2d", 0.5, 0, 0.5]], "relaxed_in": "r²SCAN+rVV10", "starting_structure": "a calculated one from the Alexandria database"}, "ground_state": {"method": "r²SCAN+rVV10", "program": "dft", "energy_above_hull_meV_per_atom": 97, "magnetic_order": "none"}, "notes_on_the_results": {"notes": ["By Löwdin's projections, Sb's valence shell holds 1.46 s and 4.09 p electrons, of which the p orbital along the axis of Vzz holds 1.32 electrons, and the two across it 1.38 each on average. These counts move charge from anions to cations, so they compare only between sites with like neighbours, and to about 0.03 electron. In our tests an imbalance of under 0.2 electron followed the gradient poorly. In a few test crystals an s electron was worth about −19 mm/s of shift, and a p electron +1."]}, "run_times": {"this_property": ["r²SCAN+rVV10 single point with electric field gradients (20 atoms, 60 k-points): 19 s on 16 vCPUs (AMD EPYC).", "r²SCAN+rVV10 single point (20 atoms, 60 k-points): 25 s on 16 vCPUs (AMD EPYC).", "Together these used 12 vCPU-minutes."]}}